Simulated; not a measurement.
{"formula": "TbVO3", "space_group": "P2_1/c", "property": "electric field gradients and quadrupole couplings", "method": {"name": "r²SCAN+U (U = 1 eV on V)", "program": "our DFT code", "known_error": "In our tests on 74 crystals, none a known magnet or with a U, 83 quadrupole couplings lay typically 10% from the measured ones, but small ones can be far off, and in four salts with nearly degenerate d orbitals Fe's Mössbauer splittings were mostly 1.6 to 3 times too large."}, "notes": ["The gradients are for atoms at rest. Vzz is the tensor's principal value of largest size. A coupling is the size of eQVzz/h, for the isotope's tabulated quadrupole moment Q (Stone, IAEA, INDC(NDS)-0833, 2021). A site's number counts its element's sites in the structure's order.", "The gradients are those of the magnetic state, whose order, uneven filling of the orbitals or slight distortion can give a site a gradient or an asymmetry that the structure's symmetry forbids. Where it makes a site's atoms differ, the largest is given. An NQR line leaves out the hyperfine field of that order, which would split it.", "Any hyperfine field from the 4f moments of Tb is left out.", "The remaining notes are on the crystal's structure and ground state.", "Tb is calculated as trivalent, with its 4f electrons held in the core, so their moment and levels are left out. Its PAW file is pslibrary's, regenerated with an added f projector that was set by agreement with VASP.", "Tb's filled 4f level can really lie above the anions' bands, and narrow the gap greatly.", "In our tests on oxides, the gap in r²SCAN with a U missed measured ones by 0.5 eV on average, and was about as often too wide as too narrow.", "r²SCAN+U can choose the wrong magnetic order, or give one to a crystal that really has none.", "With a U, an order of the d orbitals can distort a crystal far more than it really does."], "caution": "The crystal's structure or ground state is in some doubt; see the notes after the results.", "structure": {"cell": {"a": 7.536, "b": 5.295, "c": 5.662, "beta": 90.1}, "sites": [["Tb", "4e", 0.25, 0.0213, 0.4297], ["V", "2a", 0, 0, 0], ["V", "2b", 0.5, 0, 0], ["O", "4e", 0.0548, 0.1965, 0.6909], ["O", "4e", 0.2502, 0.6088, 0.5365], ["O", "4e", 0.4431, 0.1864, 0.7024]], "relaxed_in": "r²SCAN+U (U = 1 eV on V)", "starting_structure": "a calculated one from the Materials Project"}, "values": {"sites": {"Tb": {"Vzz_1e21_V_per_m2": null}, "V1": {"Vzz_1e21_V_per_m2": -6.64, "asymmetry": 0.22, "Vzz_axis": "towards a neighbouring O", "isotope": "51V", "quadrupole_coupling_size_MHz": 8.35, "highest_NQR_line_MHz": 1.78}, "V2": {"Vzz_1e21_V_per_m2": -7.54, "asymmetry": 0.19, "Vzz_axis": "at 73° to its shortest bond (to O)", "isotope": "51V", "quadrupole_coupling_size_MHz": 9.49, "highest_NQR_line_MHz": 2.03}, "O1": {"Vzz_1e21_V_per_m2": -3.32, "asymmetry": null, "isotope": "17O", "quadrupole_coupling_size_MHz": 2.05, "highest_NQR_line_MHz": null}, "O2": {"Vzz_1e21_V_per_m2": 2.32, "asymmetry": null, "isotope": "17O", "quadrupole_coupling_size_MHz": 1.43, "highest_NQR_line_MHz": null}, "O3": {"Vzz_1e21_V_per_m2": 3.07, "asymmetry": null, "isotope": "17O", "quadrupole_coupling_size_MHz": 1.9, "highest_NQR_line_MHz": null}}}, "ground_state": {"method": "r²SCAN+U", "program": "our DFT code", "energy_above_hull_meV_per_atom": 0, "magnetic_order_without_4f_moments": "antiferromagnetic"}, "notes_on_the_results": {"notes": ["In 10²¹ V/m², Vzz comes out as −13.7 (asymmetry 0.17) at Tb. That isn't given as a value, since the 4f electrons are frozen as a round shell, which leaves out their own gradient.", "By Löwdin's projections, V1's d orbitals hold 3.31 electrons, and dxy + dx²−y² − (dxz + dyz)/2 − dz² is −0.67, with z along the axis of Vzz; V2's d orbitals hold 3.31 electrons, and dxy + dx²−y² − (dxz + dyz)/2 − dz² is −0.66, with z along the axis of Vzz. These counts move charge from anions to cations, so they compare only between sites with like neighbours, and to about 0.03 electron. A positive imbalance makes Vzz more positive, but uneven p orbitals, which aren't counted, often outweigh it.", "The remaining notes are on the crystal's structure and ground state.", "The crystal's structure is within 0.1 Å of space group Pnma.", "The crystal's relaxation began in space group Pnma with 20 atoms in the primitive cell, and didn't keep that symmetry.", "The electrons with a U may settle in several states, and this is the lowest that a search found in this cell."]}, "run_times": {"this_property": ["Our DFT code, r²SCAN+U single point with electric field gradients (20 atoms, 160 k-points, spin-polarised): 93 s on 16 vCPUs (Intel Xeon).", "Our DFT code, r²SCAN+U single point (20 atoms, 160 k-points, spin-polarised): 79 s on 16 vCPUs (Intel Xeon).", "Together these used 46 vCPU-minutes."]}}